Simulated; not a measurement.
{"formula": "Na7Al2Sb5", "space_group": "P2_1/m", "property": "refractive index and optical absorption", "method": {"name": "r²SCAN+rVV10 by independent particles, moved to HSE06's gap, without excitons, local fields, phonons or spin–orbit coupling", "program": "dft", "known_error": "In our tests on 54 crystals with direct gaps over 1.2 eV, it missed the refractive index measured below the gap by 3% on average, while Abbe numbers were about a quarter too high, and absorption near the edge was often only half the measured."}, "notes": ["Local fields, which are strong in a molecule or a molecular ion, would lower the index most along its bonds, and can halve the birefringence. If p, d or f levels of Sb form a band edge, spin–orbit coupling mixes them, which can brighten a weak or forbidden transition, though not one that parity forbids, and can shrink the spread between polarisations.", "Coordinates of k are in the reciprocal axes of the conventional cell.", "The remaining notes are on the crystal's structure and ground state.", "Without spin–orbit coupling, a narrow gap in r²SCAN+rVV10 of a compound of Sb, Te, Hg or Tl can be too wide as well as too narrow."], "caution": "Some of these results are doubtful; see the notes after them.", "structure": {"cell": {"a": 7.67, "b": 13.512, "c": 8.141, "beta": 118.08}, "sites": [["Na", "2e", 0.0609, 0.25, 0.2617], ["Na", "2e", 0.2702, 0.25, 0.8582], ["Na", "2e", 0.5995, 0.25, 0.4061], ["Na", "4f", 0.3081, 0.5763, 0.8826], ["Na", "4f", 0.3906, 0.0747, 0.5842], ["Al", "4f", 0.0877, 0.589, 0.1603], ["Sb", "2e", 0.6952, 0.25, 0.8396], ["Sb", "4f", 0.0294, 0.6023, 0.4634], ["Sb", "4f", 0.2776, 0.0796, 0.1517]], "relaxed_in": "r²SCAN+rVV10", "starting_structure": "a calculated one from the Materials Project"}, "values": {"refractive_index_at_long_wavelengths": 3.1, "electronic_permittivity": 9.6, "refractive_index_at_589_nm": 3.78, "refractive_index_at_589_nm_by_polarisation": {"at 14° from c": 3.6, "at 14° from a": 3.75, "along b": 3.99}, "birefringence_at_long_wavelengths": 0.37, "birefringence_at_589_nm": 0.387, "abbe_number": null, "onset_of_direct_absorption_at_1_per_μm_eV": 1.41, "onset_above_band_gap_eV": 0.65, "onset_of_direct_absorption_at_10_per_μm_eV": 2.1, "direct_absorption_at_589_nm_per_μm": 10, "efficiency_of_an_ideal_solar_cell_0.5_μm_thick_by_direct_absorption_percent": 14.7}, "ground_state": {"method": "r²SCAN+rVV10", "program": "dft", "energy_above_hull_meV_per_atom": 0, "magnetic_order": "none"}, "notes_on_the_results": {"notes": ["Every transition is moved up by 0.25 eV, which makes the least direct gap 0.92 eV, as in HSE06. The band gap in HSE06 is 0.76 eV, and without phonons nothing is absorbed between the two.", "The transition across r²SCAN+rVV10's least direct gap, at a point near k = (0.14, 0, 0.11), is weak: its Kane energy 2|p|²/m is 0.02 eV, as a mean over polarisations. The first transition at that point whose mean Kane energy is 1 eV or more lies 1.56 eV higher.", "Direct absorption that is under 1 per μm, but can still matter in a thick piece, begins at the least direct gap of 0.92 eV.", "Some polarisation reaches 1 per μm at 1.38 eV, and at 1.59 eV all of them do, a spread of 0.21 eV. The first polarisation lies along b and the last at 42° from a, 90° apart.", "Up to 8 eV, the mean ε₂, smoothed by 0.1 eV, has a peak of 17 at 3.5 eV.", "Light of 589 nm lies above the direct gap, so the index there is the real part of a complex one, which we haven't tested and which can change fast with the wavelength. The mean index rises by 0.4614 from 656 to 486 nm, for an Abbe number of 6.0, which doesn't count, since the crystal absorbs at or near those wavelengths.", "Sunlight (AM1.5G) offers 57.2 mA/cm² above the band gap of 0.76 eV, of which a film 500 nm thick on a mirror, with no reflection at its front, absorbs 34.5 by direct transitions. With only the radiative loss of a perfect absorber with that gap, a film's efficiency would be 14.7%.", "The onsets share the error of HSE06's gap. In our tests on 27 semiconductors to which it gave under 1 eV, HSE06 missed the measured gap by 0.2 eV on average."]}, "run_times": {"this_property": ["HSE06 single point with band energies (28 atoms, 12 k-points, bands at 7 k-points): 40 s on 32 vCPUs (AMD EPYC).", "r²SCAN+rVV10 single point with independent-particle optics (28 atoms, 48 k-points, 277 bands, k·p interpolation between the k-points): 88 s on 16 vCPUs (AMD EPYC).", "r²SCAN+rVV10 single point with independent-particle optics (28 atoms, 48 k-points, 1 k-point for the optics, 43 empty bands): 38 s on 16 vCPUs (AMD EPYC).", "Together these used 55 vCPU-minutes."]}}